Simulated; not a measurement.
{"property": "capture of carriers at a defect's level", "host": "β-Ga₂O₃", "formula": "Ga2O3", "space_group": "C2/m", "defect": "Be on a site of Ga next to an interstitial Li", "symbol": "Be_Ga–Li_i", "level": "(+1/0)", "lies_on": "site 1 of Ga's 2 kinds (4 O at a mean 1.84 Å in the crystal)", "series": ["Capture at the levels of Be_Ga–Li_i in β-Ga₂O₃", "Capture at the (+1/0) level of Be_Ga in β-Ga₂O₃, alone and with a neighbouring defect", "Capture at the (+1/0) level of Li_i in β-Ga₂O₃, alone and with a neighbouring defect"], "method": "Every value is calculated by DFT, and not measured, in our plane-wave PAW DFT code. Each is under its method's name: the screened hybrid HSE06; DD-r²SCAN, which is r²SCAN with a share of 1/ε∞ = 0.265 of unscreened exact exchange; the middle-range hybrid HISS; or plain r²SCAN, whose gap is too narrow. The cell has 170 sites, on r²SCAN's lattice, with one mean-value k-point and smooth cutoffs centred on 510 eV (HSE06 and HISS) and 540 eV (DD-r²SCAN and r²SCAN). Each charge's start came from a search of many sites, shapes and spins in r²SCAN and HSE06, on an earlier build. HSE06 relaxed those starts. To find two states that a downhill path joins, one charge's structure is then given the other charge and relaxed. Each method relaxed both states at those spins, and followed each along the line through the minima, with closed shells kept unpolarised. Lower electronic states were searched for at both minima's structures, and not at the other points. The points take a looser SCF tolerance than the default, which moved a test's energy by under 0.2 meV. Where the carrier leaves its orbital on the defect, the difference of the two curves is extended as a straight line. Levels have Kumagai and Oba's correction (Phys. Rev. B 89, 195205), and count from that method's own band edges. The ions beyond the cell are added, as a second vibration that a point charge displaces, to the relaxation energies, Huang–Rhys factors, light, barriers and cross-sections. Cross-sections follow Alkauskas, Yan and Van de Walle (Phys. Rev. B 90, 075202), on each method's anharmonic curves. All take HSE06's electron–phonon coupling with the bands within 26 meV of the edge, uncorrected for the cell's charge, and a point charge's Sommerfeld factor at HSE06's harmonic mean mass. That analysis is by our own code. There is no spin–orbit coupling, dispersion term, vibrational entropy or narrowing of the gap by vibrations.", "lab_check": {"result": "This kind missed most of the marks that were set before it was compared with measurements. Only its levels passed. The figures are HSE06's, mostly for Si, Ge and GaN, and no gate oxide or silicon nitride was checked.", "levels": "Passed in HSE06 and DD-r²SCAN, and missed in the other two. 55 of 57 were found, and missed by 0.13 eV on average (10% of the gap), and by up to 0.67. DD-r²SCAN's missed by 0.13, HISS's by 0.18 and r²SCAN's by 0.28. Differences within a host missed by 0.14 eV, which is 90% of their mean size, though those over 0.2 eV had the right sign in 93% of pairs. The only three in oxides (Ga₂O₃ and ZnO) were all about 0.4 eV too shallow (34 to 71% of their depth). HSE06's gaps of GaN and AlN are 8% too narrow, and the other hybrids' 5 to 16% too wide. Oxides' gaps may be further off.", "relaxation_energies": "Missed. 20 were too large by 0.17 eV on average (53% of the measured mean), as an offset and not a factor, and the other hybrids' were larger still. In GaN about 0.07 eV of that comes from how the measured ones are defined. Changes within a host were good to 28%, and those over 0.1 eV had the right sign in 96% of pairs. Ten phonon energies were 37% too low, largely as they leave out the ions beyond the cell.", "light": "Missed. All 16 energies were too low, by 0.45 eV on average (17%; DD-r²SCAN's missed by 12% and HISS's by 11%) and by up to 1.3 in ZnO, though changes over 0.2 eV within a host all had the right sign. Ten widths in GaN were within 11% on average, but their order was unreliable.", "cross_sections": "Missed badly. 30 of 44 got a value. The 16 that release under three times their relaxation energy were off by a median factor of 10, and by up to 10⁵. The other 14 were off by a median factor of about 6,000, and by up to 10¹⁰ or more, nearly all too low, as were all 7 at attractive centres.", "barriers": "Missed. The cross-sections' own had a value for only 11, which missed by 0.02 eV on average, or as much as their size. Of the 16 classical barriers on the curves, 8 were under 0.1 eV, and the rest were 0.12 to 2.3 eV. So a high barrier or a small cross-section here doesn't show that the real capture is slow."}, "known_error": "A random sample, of 69 levels of 25 defects, was repeated in HSE06 in a cell about twice as large, at one k-point. In gaps over 2 eV the levels moved by 0.3% of the gap on average, the relaxation energies by 1.5% of their mean and the barriers by 5% of theirs. In narrower gaps those were 1.3%, 7% and 27%, the last mostly in a few cases. Cross-sections typically moved under twofold, but at worst by over 10⁵ (in Ge). By the later, fuller set of those repeats, about one in nine distances between the minima, and one in seven Huang–Rhys factors, moved by 10% or more. Searching 26 crossings in all coordinates changed their barriers by about 20% of their mean, and lowered 5 by over 0.1 eV. In a small cell, VASP's HSE06 repeated 172 sums of the two relaxation energies to 0.3% of their mean in the wider gaps, and to 0.5% in the narrower. In one more it ended in another electronic state, and was 55% higher. A barrier that rests on an extended curve is rough. Searching 61 defects again, with three times the random moves, found a lower state at 7 of their 183 stable charges (4%).", "definitions": "Q is the mass-weighted distance along the straight line from the higher charge's minimum (x = 0) to the lower's (x = 1). A charge's relaxation energy is its energy at the other's structure above its own minimum. Its phonon energy is from the cell's curvature along Q about that minimum, and its Huang–Rhys factor counts the phonons in its relaxation. A barrier on the curves is the least classical energy at which the two states meet, with the carrier at its band's edge. Tunnelling or a crossing off the line can make a real activation energy far lower, and a repulsive centre's field adds to it. Marcus's is (released − λ)²/4λ, for the mean relaxation energy λ, where the two are within twofold. A capture is inverted if it releases more than the final charge's relaxation energy. Light's energies are vertical ones, between the level and that band's edge. They're given where they lie in the gap and both charges keep the carrier on the defect, and don't show that it glows. A width is at half height, for a Gaussian. It takes one vibration along the line for all those in the cell, and so is narrower than they would give wherever soft and stiff ones both take part. A cross-section is for direct capture by many phonons alone, into one final structure, and is the coefficient over √(3kT/m), with the density-of-states mass. It leaves out capture through excited or hydrogen-like states, other vibrations, Auger capture and light, so a real one can be far larger. The carrier is taken to be in its band, though many oxides trap holes by themselves. A host's atom between the sites, with an empty site beside it, has sometimes just swung aside by about 1 Å, with its bonds whole. A small v is a vacancy.", "notes_with_values_in_HSE06_unless_they_name_another_method": ["In this host HSE06 traps a hole with no defect, about 0.24 eV from its band's edge. So a defect binds one only by as much as its level is deeper than that."], "band_gap_eV": {"HSE06": 4.21, "DD-r²SCAN": 5.54, "HISS": 5.39, "r²SCAN": 3.02}, "level_above_valence_band_eV": {"HSE06": 0.53, "DD-r²SCAN": 1.31, "HISS": 1.16}, "distance_between_the_minima_u½Å": {"HSE06": 2.96, "DD-r²SCAN": 3.06, "HISS": 3.11}, "longest_move_of_an_atom_Å": {"HSE06": 0.21, "DD-r²SCAN": 0.22, "HISS": 0.22}, "part_of_each_relaxation_energy_from_ions_beyond_the_cell_eV": 0.3, "states": [{"charge": 1, "net_spin_μB": 1, "structure_in_HSE06": "One Li lies between the sites, with 4 O at 1.78 to 1.97 Å, 1 Be at 2.34 Å and 1 Ga at 2.36 Å. One Be lies 0.85 Å from a 4-fold site of Ga, with 3 O at 1.55 to 1.58 Å and 1 Li at 2.34 Å. Those two atoms are 2.34 Å apart.", "relaxation_is_a_rough_one_from_an_extended_curve_in": "HSE06 and DD-r²SCAN", "relaxation_energy_eV": {"HSE06": 1.08, "DD-r²SCAN": 1.4, "HISS": 1.46}, "phonon_energy_meV": {"HSE06": 30, "DD-r²SCAN": 31, "HISS": 32}, "Huang_Rhys_factor": {"HSE06": 30.0, "DD-r²SCAN": 39.0, "HISS": 40.0}}, {"charge": 0, "net_spin_μB": 0, "structure_in_HSE06": "One Li lies between the sites, with 4 O at 1.79 to 1.95 Å, 1 Be at 2.27 Å and 1 Ga at 2.27 Å. One Be lies 0.76 Å from a 4-fold site of Ga, with 3 O at 1.55 to 1.58 Å and 1 Li at 2.27 Å. Those two atoms are 2.27 Å apart.", "relaxation_energy_eV": {"HSE06": 1.48, "DD-r²SCAN": 1.62, "HISS": 1.68}, "phonon_energy_meV": {"HSE06": 38, "DD-r²SCAN": 39, "HISS": 39}, "Huang_Rhys_factor": {"HSE06": 35.0, "DD-r²SCAN": 38.0, "HISS": 39.0}}], "electron_capture": {"reaction": "Be_Ga–Li_i(+1) + e⁻ → Be_Ga–Li_i(0)", "centre": "attractive", "energy_released_eV": {"HSE06": 3.68, "DD-r²SCAN": 4.23, "HISS": 4.23}, "Marcus's_barrier_eV": {"HSE06": 1.12, "DD-r²SCAN": 1.23, "HISS": 1.13}, "emitted_light_eV": {"HSE06": 2.2, "DD-r²SCAN": 2.61, "HISS": 2.55}, "its_width_at_0_K_eV": {"HSE06": 0.58, "DD-r²SCAN": 0.6, "HISS": 0.61}, "doubts_on_the_cross_section": "An attractive centre often captures much faster through its hydrogen-like states.", "direct_multiphonon_cross_section_at_300_K_cm²": {"HSE06": 7.5e-24, "DD-r²SCAN": "under 1e-24", "HISS": "under 1e-24"}, "in_HSE06": {"coupling_eV_per_u½Å": 0.021, "coupling_taken_at": "Be_Ga–Li_i(+1)", "Sommerfeld_factor_at_300_K": 7.7, "coefficient_at_300_K_cm³_per_s": 1.7e-16, "cross_section_cm²": {"150 K": "under 1e-24", "450 K": 2.7e-22}, "its_activation_energy_near_300_K_eV": 0.21}}, "hole_capture": {"reaction": "Be_Ga–Li_i(0) + h⁺ → Be_Ga–Li_i(+1)", "centre": "neutral", "energy_released_eV": {"HSE06": 0.53, "DD-r²SCAN": 1.31, "HISS": 1.16}, "barrier_rests_on_an_extended_curve_in": "HSE06 and DD-r²SCAN", "barrier_on_the_curves_eV": {"DD-r²SCAN": 0.0, "HISS": 0.02}, "Marcus's_barrier_eV": {"HSE06": 0.11, "DD-r²SCAN": 0.01, "HISS": 0.03}, "absorbed_light_that_frees_the_carrier_eV": {"HSE06": 2.01, "DD-r²SCAN": 2.93, "HISS": 2.84}, "direct_multiphonon_cross_section_at_300_K_cm²": {"HSE06": 2.8e-16, "DD-r²SCAN": 7.5e-15, "HISS": 4.1e-15}, "its_range_among_the_hybrids_in_decades": 1.4, "in_HSE06": {"coupling_eV_per_u½Å": 0.015, "coupling_taken_at": "Be_Ga–Li_i(+1)", "Sommerfeld_factor_at_300_K": 1.0, "coefficient_at_300_K_cm³_per_s": 1.7e-09, "cross_section_cm²": {"150 K": 1.3e-16, "450 K": 4.5e-16}, "its_activation_energy_near_300_K_eV": 0.03}}, "agreement_between_methods": {"the_level_lies": {"in the gap's lower half": "HSE06, DD-r²SCAN and HISS"}, "the_lower_barrier_on_the_curves_is": {"the hole's": "HSE06, DD-r²SCAN and HISS"}, "the_electron's_capture_is": {"inverted": "HSE06, DD-r²SCAN and HISS"}, "the_hole's_capture_is": {"not inverted": "HSE06, DD-r²SCAN and HISS"}, "range_of_λ_among_the_hybrids_as_percent_of_its_mean": 20}, "atoms_in_HSE06": {"orbital_that_takes_the_carrier": "By Löwdin's projections at x = 0.5 and one k-point, which can make like atoms differ, it has 67% on O6 (mostly p), 6% on O8 (mostly p) and 6% on O9 (mostly p), and 4% on the half of the atoms that is furthest from the defect.", "bonds_and_near_distances_that_change_most_Å_from_+1_to_0": ["Ga1–O6 2.347 → 1.983", "O6–Ga2 2.071 → 1.973", "Ga3–O6 2.073 → 1.976", "Ga1–Li1 2.359 → 2.267", "O6–Li1 1.971 → 1.897", "Ga1–O10 1.821 → 1.892"], "columns": "atom | place at x = 0, in Å from the defect's middle | move to x = 1, in Å | moments at x = 0 and 1, in μB | Bader charges likewise", "nearest_atoms": ["Li1 | 1.17 0.00 0.07 | 0.01 0.00 -0.03 | 0.01 0.00 | 0.88 0.87", "Be1 | -1.17 0.00 -0.07 | 0.07 0.00 -0.07 | 0.00 0.00 | 1.75 1.75", "O1 | -1.43 1.37 -0.74 | -0.03 0.01 0.01 | 0.02 0.00 | -1.46 -1.47", "O2 | -1.44 -1.37 -0.75 | -0.03 -0.01 0.02 | 0.02 0.00 | -1.46 -1.47", "O3 | -0.23 0.00 1.19 | 0.01 0.00 -0.02 | 0.00 0.00 | -1.53 -1.53", "O4 | 2.48 1.41 0.04 | -0.01 0.04 0.01 | 0.00 0.00 | -1.37 -1.38", "O5 | 2.48 -1.41 0.03 | -0.01 -0.04 0.01 | 0.00 0.00 | -1.37 -1.38", "O6 | 0.90 0.00 -1.88 | 0.17 0.00 0.03 | 0.79 0.00 | -0.83 -1.38", "Ga1 | 3.15 0.00 -1.21 | -0.17 0.00 -0.12 | 0.01 0.00 | 2.01 2.02", "O7 | -3.63 0.00 0.06 | -0.06 0.00 0.00 | 0.00 0.00 | -1.36 -1.35", "O8 | 2.98 1.46 -2.52 | 0.07 0.10 -0.03 | 0.04 0.00 | -1.32 -1.35", "O9 | 2.99 -1.46 -2.52 | 0.06 -0.10 -0.03 | 0.04 0.00 | -1.32 -1.35", "Ga2 | 1.06 -1.54 -3.25 | 0.02 0.07 0.09 | 0.01 0.00 | 2.05 2.05", "Ga3 | 1.05 1.55 -3.25 | 0.02 -0.07 0.09 | 0.01 0.00 | 2.05 2.04", "O10 | 4.91 0.00 -0.75 | -0.12 0.00 -0.05 | 0.00 0.00 | -1.34 -1.34"]}, "curves_in_HSE06": {"columns": "x | Q in u½Å | the cell's energy in eV above its own minimum, of Be_Ga–Li_i(+1) | of Be_Ga–Li_i(0). Brackets mark a point that the curve leaves out, as one charge's electrons are changing their state there or before it, and a dash one that wasn't obtained.", "points": ["-1.67 | -4.93 | 2.597 | 6.737", "-1.22 | -3.62 | 1.399 | 4.922", "-0.80 | -2.37 | 0.601 | 3.407", "-0.39 | -1.17 | 0.145 | 2.161", "0.00 | 0.00 | 0.000 | 1.186", "0.25 | 0.74 | 0.057 | 0.699", "0.50 | 1.48 | 0.221 | 0.327", "0.75 | 2.22 | 0.460 | 0.087", "1.00 | 2.96 | (0.614) | 0.000", "1.32 | 3.91 | (0.791) | 0.170", "1.59 | 4.72 | – | 0.636", "1.85 | 5.48 | – | 1.445", "2.09 | 6.20 | – | 2.657"]}, "host_crystal": {"primitive_cell_Å": ["0.0000 3.0398 0.0000", "-1.3888 0.0000 5.6410", "6.1283 -1.5199 0.0022"], "supercell_matrix": [[-2, -2, -1], [-4, 1, 0], [1, -1, -2]], "nearest_image_Å": 12.6, "means_over_directions_in_r²SCAN": {"optical_permittivity": 3.78, "static_permittivity": 11.0, "mean_longitudinal_optical_phonon_meV": 80}, "masses_of_one_band_and_valley_in_HSE06": {"electron": {"density_of_states": 0.27, "harmonic_mean": 0.27}, "hole": {"density_of_states": 3.7, "harmonic_mean": 3.6}}}, "notes_on_the_results": {"notes_with_values_in_HSE06_unless_they_name_another_method": ["In r²SCAN a carrier spread over the cell on relaxing, so there are no values."]}, "run_times": ["HSE06 relaxation and search for lower electronic states in our DFT code, 3 runs (171 atoms): 25 to 32 s each on one H100.", "HSE06 in our DFT code: both charges' relaxations, the points of both curves, and the searches for lower electronic states (171 atoms): 195 s on one H100.", "HSE06 relaxation of the perfect supercell, and band edges in the primitive cell, in our DFT code (170 atoms): 19 s on one H200.", "HSE06 electron–phonon couplings with the band edges in our DFT code (171 atoms): 128 s on one H100.", "DD-r²SCAN in our DFT code: both charges' relaxations, the points of both curves, and the searches for lower electronic states (171 atoms): 281 s on one H100.", "DD-r²SCAN relaxation of the perfect supercell, and band edges in the primitive cell, in our DFT code (170 atoms): 17 s on one H200.", "HISS in our DFT code: both charges' relaxations, the points of both curves, and the searches for lower electronic states (171 atoms): 361 s on one H100.", "HISS relaxation of the perfect supercell, and band edges in the primitive cell, in our DFT code (170 atoms): 51 s on one H200.", "r²SCAN in our DFT code: both charges' relaxations, the points of both curves, and the searches for lower electronic states (171 atoms): 1,069 s on 32 vCPUs (AMD EPYC 9755).", "r²SCAN relaxation of the perfect supercell, and band edges in the primitive cell, in our DFT code (170 atoms): 20 s on 32 vCPUs (AMD EPYC)."]}